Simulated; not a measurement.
{"formula": "In3AlF6", "space_group": "Fmmm", "property": "lattice thermal conductivity", "of": {"temperature_K": 300}, "method": {"name": "harmonic phonons by finite displacements in r²SCAN", "program": "Our DFT code for the forces and phonopy 4.13 for the interpolation, with our own scripts for the force constants and sums", "known_error": "In our tests of r²SCAN, 11 of 136 crystals with a measured structure had an imaginary mode, and in 7 crystals whose lowest mode was at 20i to 73i cm⁻¹, VASP's lay within 9 cm⁻¹ of it."}, "notes": ["Wavevectors q are in the reciprocal axes of the conventional cell.", "The remaining notes are on the crystal's structure and ground state.", "The gap of a halide in r²SCAN is typically 25 to 35% too narrow, by our tests."], "caution": "Some of these results are doubtful; see the notes after them.", "structure": {"cell": {"a": 7.367, "b": 8.866, "c": 10.456}, "sites": [["In", "4a", 0, 0, 0], ["In", "8f", 0.25, 0.25, 0.25], ["Al", "4b", 0, 0, 0.5], ["F", "8h", 0, 0.2957, 0], ["F", "16n", 0.1747, 0, 0.3771]], "relaxed_in": "r²SCAN", "starting_structure": "a calculated one from the Alexandria database"}, "values": {"conductivity_W_per_m_K": null}, "ground_state": {"method": "r²SCAN", "program": "our DFT code", "energy_above_hull_meV_per_atom": 110, "magnetic_order": "none"}, "notes_on_the_results": {"notes": ["No conductivity was calculated, since the Boltzmann equation needs every phonon to be real.", "There are imaginary modes at 5 of the 5 wavevectors that were calculated. The lowest calculated mode is 84i cm⁻¹ at the zone-boundary point q = (1, 0, 0). It has 87% of its kinetic energy on F and 13% on In. F moves furthest. So the crystal would distort at 0 K, unless zero-point motion prevents it. Heat can make such a structure stable, which harmonic phonons can't show."]}, "run_times": {"this_property": ["Our DFT code, r²SCAN single point (10 atoms, 6×6×6 k-mesh): 21 s on 4 vCPUs (Intel Xeon).", "Our DFT code, r²SCAN single point, 46 runs: from 5 s (10 atoms, 6×6×6 k-mesh) to 40 s (20 atoms, 108 k-points) on 16 vCPUs, summing to 16 min.", "Our DFT code, r²SCAN DFPT permittivity and Born charges with their ground state (10 atoms, 144 k-points, 8×8×8 k-mesh for the density and further k-points of its own for the field's response): 61 s on 16 vCPUs (AMD EPYC).", "phonopy, phonon spectrum and thermal properties from given force constants (10 atoms): 2 s on 4 vCPUs (AMD EPYC).", "phonopy, phonon density of states from given force constants (10 atoms): 2 s on 4 vCPUs (AMD EPYC).", "Together these used 4.6 vCPU-hours."]}}